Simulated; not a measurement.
{"formula": "TeSe2", "space_group": "R-3m", "property": "relaxed structure and formation energy", "method": {"name": "r²SCAN+rVV10", "program": "our DFT code", "known_error": "On layered crystals in our tests, it missed measured formation enthalpies by 0.08 eV per atom and volumes by 1.9% on average. Its competing phases and elements may have used one too. Put on one zero, their energies agreed within 0.13 meV per atom in nine of ten, but about one magnetic run in fifty ended in another state."}, "notes": ["A learned potential took the relaxation's first steps, and DFT finished it. No distortion of lower symmetry was looked for, except any that an order of spins or orbitals brings, so the crystal may be unstable against one.", "The values with spin–orbit coupling rest on a further run, with no atom moved. All the others leave it out. In our tests on six compounds, our DFT code and VASP differed by 0.01 eV per atom on average in the coupling's effect on the formation energy.", "The hull is built from a list of measured and predicted phases of these elements, in the same method. Most of those were relaxed by a learned potential and then loosely by DFT, which in a few left the potential's cell as it was.", "The formation energy is relative to trigonal Te and trigonal Se."], "caution": "Some of these results are doubtful; see the notes after them.", "structure": {"cell": {"a": 3.92, "c": 20.69}, "sites": [["Te", "3a", 0, 0, 0], ["Se", "6c", 0, 0, 0.4141]], "relaxed_in": "r²SCAN+rVV10", "before_relaxation": {"source": "a calculated one from the Open Quantum Materials Database", "space_group": "R-3m", "cell": {"a": 3.962, "c": 21.596}, "sites": [["Te", "3a", 0, 0, 0], ["Se", "6c", 0, 0, 0.4105]]}}, "values": {"formation_energy_eV_per_atom": 0.035, "energy_above_hull_meV_per_atom": 48, "cohesive_energy_eV_per_atom": 2.6, "band_gap_eV": 0.23, "gap_is_direct": false, "least_direct_gap_eV": 0.67, "density_g_per_cm3": 5.17, "volume_Å3_per_atom": 30.59, "magnetic_order": "none", "formation_energy_with_spin_orbit_eV_per_atom": 0.046, "band_gap_with_spin_orbit_eV": 0.14, "least_direct_gap_with_spin_orbit_eV": 0.55, "dimensions_of_bonding": 2, "is_polar": false, "nearest_neighbours_Å": {"Te–Se": 2.81}, "neighbours": {"Te": "6 Se at 2.81 Å [TeSe₆ octahedron]", "Se": "3 Te at 2.81 Å"}, "lowest_mixture_of_other_formulas": [{"formula": "TeSe", "space_group": "P1", "share_of_atoms": 0.667, "formation_energy_eV_per_atom": -0.015, "structure_is_from": "the Materials Project"}, {"formula": "Se", "share_of_atoms": 0.333}], "energy_above_that_mixture_meV_per_atom": 45}, "notes_on_the_results": {"notes": ["With a gap as narrow as this crystal's, r²SCAN+rVV10 can put the wrong valley lowest, as it does in Ge.", "In a separate calculation of its elastic constants at 0 K, a strain lowered the structure's energy, so it came out mechanically unstable. These values are for it undistorted.", "The strongest bonds, judged by their lengths, form layers, and the shortest contact between those is Se–Se at 3.56 Å.", "The crystal lies 48 meV per atom above another structure of this formula, one from the Materials Project in space group C2, whose strongest bonds, judged by their lengths, form chains. That structure has a formation energy of −0.014 eV per atom and 28.5 Å³ per atom, and is listed with 3 atoms in its primitive cell. On its own mesh of k-points, that structure's gap is 1.0 eV in r²SCAN+rVV10.", "No moments survive from a start with parallel spins.", "The band gap is indirect, from a point near k = (0.08, 0.08, 1.49) to the zone-boundary point k = (0, 0, 1.5). At their nearest, the two edges' k-points lie 0.25 Å⁻¹ apart. The least direct gap lies at the zone-boundary point k = (0, 0, 1.5). Here k is in the reciprocal axes of the conventional cell.", "In r²SCAN+rVV10, a gap as narrow as this crystal's is often half the real one, or less."]}, "run_times": {"relaxation_and_ground_state": ["The learned potential PET-MAD, first guess at the structure, which DFT may not use (3 atoms): 18 s on 4 vCPUs (AMD EPYC).", "Our DFT code, r²SCAN+rVV10 single point, 4 runs (3 atoms): from 5 s (108 k-points, spin-polarised) to 6 s (196 k-points, light settings) on 4 vCPUs (AMD EPYC), summing to 21 s.", "Our DFT code, r²SCAN+rVV10 relaxation, 2 runs (3 atoms): 9 s (242 k-points, 7 steps) and 10 s (500 k-points, 4 steps) on 4 vCPUs (AMD EPYC).", "Our DFT code, r²SCAN+rVV10 single point with band energies, 3 runs (3 atoms, 256 k-points): from 5 s (bands at 15 k-points) to 8 s (bands at 156 k-points) on 4 vCPUs (AMD EPYC), summing to 20 s.", "Our DFT code, r²SCAN+rVV10+SOC single point with band energies (3 atoms, 196 k-points, bands at 11 k-points): 5 s on 4 vCPUs (AMD EPYC).", "Together these used 5.5 vCPU-minutes."]}}